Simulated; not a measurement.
{"formula": "MgAl6O10", "space_group": "Cm", "property": "elastic stiffness", "method": {"name": "r²SCAN, from the stresses under strains of about 1% with the atoms relaxed, at 0 K", "program": "dft", "known_error": "In our tests of r²SCAN on semiconductors and insulators without moments, the bulk modulus was typically 6% from the measured one (167 crystals), and the shear modulus 4%, mostly too high (57)."}, "notes": ["The constants are the independent ones, in Voigt's notation, with x along a and y in the plane of a and b.", "The first three moduli are a polycrystal's, as Hill's means of Reuss's and Voigt's bounds, and they give the sound speeds and the Debye temperature. The hydrostatic bulk modulus is a single crystal's, in the limit of zero pressure. The minimum conductivity is Cahill's estimate of what vibrations alone would carry in the same solid fully disordered, at high temperature, and isn't the crystal's.", "An elastically stable crystal can still have unstable vibrations.", "The remaining notes are on the crystal's structure and ground state.", "The gap in r²SCAN is typically 20 to 30% too narrow, by our tests."], "caution": "The crystal's structure or ground state is in some doubt; see the notes after the results.", "structure": {"cell": {"a": 9.771, "b": 5.671, "c": 23.144, "beta": 98.2}, "sites": [["Mg", "2a", 0.002, 0, -0.0005], ["Mg", "2a", 0.0589, 0, 0.1564], ["Mg", "2a", 0.2465, 0, 0.7381], ["Mg", "2a", 0.6519, 0, 0.9483], ["Al", "2a", 0.1119, 0, 0.3705], ["Al", "2a", 0.1279, 0, 0.8706], ["Al", "2a", 0.1983, 0, 0.5992], ["Al", "2a", 0.327, 0, 0.9741], ["Al", "2a", 0.3267, 0, 0.4762], ["Al", "2a", 0.3969, 0, 0.2016], ["Al", "2a", 0.4546, 0, 0.3493], ["Al", "2a", 0.5302, 0, 0.0753], ["Al", "2a", 0.5982, 0, 0.7932], ["Al", "2a", 0.7201, 0, 0.6651], ["Al", "2a", 0.7368, 0, 0.1772], ["Al", "2a", 0.792, 0, 0.3972], ["Al", "2a", 0.8458, 0, 0.5413], ["Al", "2a", 0.922, 0, 0.7653], ["Al", "4b", 0.0717, 0.2561, 0.4767], ["Al", "4b", 0.176, 0.2486, 0.2755], ["Al", "4b", 0.2774, 0.2524, 0.0753], ["Al", "4b", 0.3735, 0.2454, 0.8706], ["Al", "4b", 0.4713, 0.2489, 0.6652], ["O", "2a", 0.0511, 0, 0.7164], ["O", "2a", 0.0917, 0, 0.2377], ["O", "2a", 0.1705, 0, 0.5205], ["O", "2a", 0.1967, 0, 0.025], ["O", "2a", 0.2706, 0, 0.3276], ["O", "2a", 0.2765, 0, 0.8258], ["O", "2a", 0.3768, 0, 0.1197], ["O", "2a", 0.375, 0, 0.6289], ["O", "2a", 0.4572, 0, 0.917], ["O", "2a", 0.4744, 0, 0.43], ["O", "2a", 0.5716, 0, 0.7161], ["O", "2a", 0.5837, 0, 0.2246], ["O", "2a", 0.6683, 0, 0.5169], ["O", "2a", 0.6812, 0, 0.0302], ["O", "2a", 0.7631, 0, 0.3213], ["O", "2a", 0.7832, 0, 0.8205], ["O", "2a", 0.8628, 0, 0.1202], ["O", "2a", 0.8729, 0, 0.6212], ["O", "2a", 0.9713, 0, 0.9097], ["O", "2a", 0.9821, 0, 0.4258], ["O", "4b", 0.0199, 0.2365, 0.8204], ["O", "4b", 0.0418, 0.2526, 0.3294], ["O", "4b", 0.1255, 0.2498, 0.6287], ["O", "4b", 0.1338, 0.2749, 0.1193], ["O", "4b", 0.2174, 0.23, 0.4275], ["O", "4b", 0.2326, 0.2238, 0.9171], ["O", "4b", 0.3094, 0.2512, 0.2208], ["O", "4b", 0.3323, 0.2821, 0.7165], ["O", "4b", 0.4183, 0.2208, 0.0248], ["O", "4b", 0.4215, 0.2467, 0.5168]], "relaxed_in": "r²SCAN", "starting_structure": "a calculated one from the Materials Project"}, "values": {"bulk_modulus_GPa": 205, "shear_modulus_GPa": 110, "young_modulus_GPa": 280, "poisson_ratio": 0.27, "elastically_stable": true, "elastic_constants_GPa": {"C11": 387, "C12": 131, "C13": 97.8, "C22": 405, "C23": 99.8, "C33": 395, "C44": 93.6, "C55": 86.4, "C66": 134, "C15": 34.6, "C25": -37.8, "C35": -5.9, "C46": -45.7}, "density_g_per_cm3": 3.62, "hydrostatic_bulk_modulus_GPa": 205, "bulk_modulus_bounds_GPa": [205, 205], "shear_modulus_bounds_GPa": [100, 120], "universal_anisotropy_index": 0.99, "bulk_over_shear_modulus": 1.86, "young_moduli_along_x_y_z_GPa": [307, 322, 358], "linear_compressibilities_along_x_y_z_per_TPa": [1.61, 1.53, 1.75], "longitudinal_sound_speed_km_per_s": 9.85, "transverse_sound_speed_km_per_s": 5.51, "mean_sound_speed_km_per_s": 6.14, "debye_temperature_K": 868, "minimum_lattice_thermal_conductivity_W_per_m_K": 2.6}, "ground_state": {"method": "r²SCAN", "program": "dft", "energy_above_hull_meV_per_atom": 49, "magnetic_order": "none"}, "notes_on_the_results": {"notes": ["The remaining notes are on the crystal's structure and ground state.", "Another structure of this formula, one from the Materials Project in space group Cm too but with its atoms arranged differently, lies 11 meV per atom below the crystal."]}, "run_times": {"this_property": ["r²SCAN relaxation in a fixed cell for the elastic constants, 9 runs (68 atoms, 32 k-points): from 39 s (2 steps) to 3.5 min (6 steps) on 16 vCPUs (Intel Xeon), summing to 17 min."]}}